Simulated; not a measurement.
{"film": "amorphous In–Ga–Zn oxide (In:Ga:Zn = 10:1:1)", "defect": "one added H", "method": "Plane-wave PAW DFT in VASP 6.6.1, with the potentials In_d, Ga_d_GW, Zn, O and H, at 450 eV, in a periodic amorphous cell of about 72 metal atoms, made self-consistent at the one k-point (¼, ¼, ¼). Each run begins with a rough one in PBEsol, which in a charged cell gives a BRMIX warning, as it starts from neutral atoms. Every run is a single point at a structure that r²SCAN relaxed in our DFT code, in a cell that a learned potential had quenched. A defect's structure is a minimum from a search about one site. It needn't be the lowest there, nor its charge the stable one. The cell has one defect for about 100 O, and a uniform background cancels any charge. Its O are matched to the perfect film's by the least movement, which also names any vacant site, and a distance from the defect is from the nearest of that site and its H. r²SCAN and LAK are meta-GGAs, and HSE06 is a screened hybrid. A quadrupole coupling, as NMR sees it, is C_Q = eQV_zz/h, where V_zz is the largest principal value in size of the electric field gradient at the nucleus, with the atoms at rest and no spin. η is that tensor's asymmetry, from 0 to 1, and near 1 the sign of C_Q means little. Q is 2.85783 for ²H, −25.58 for ¹⁷O, 772 for ¹¹⁵In, 107 for ⁷¹Ga and 122 for ⁶⁷Zn, in mb (Pyykkö, Mol. Phys. 116, 1328, 2018), the last good to 8%. The cores are frozen, so their polarisation is left out. The atoms described are any H, any hydroxyl's O, the nearest metal to any H on metal and, where electrons are trapped, the nearby metal or pair of metals whose spheres gain most s electrons in r²SCAN. Beside an H, those must also match the metals that hold the electrons in our DFT code. If that leaves no O or no metal, the most changed one is added, which is that within 4 Å whose 1s level the defect moves most, up or down. In, Ga and Zn count as bonded to O within 2.65, 2.35 and 2.5 Å, and to H within 2.45, 2.2 and 2.25, and H to O within 1.3.", "film's_making": "The film is modelled by 7 cubic, periodic and stoichiometric cells of 177 atoms, with no surface and no hydrogen of their own. A learned potential cooled each from a melt, at 30 K/ps from 1,900 to 700 K, at no pressure. Most compositions were cooled more slowly, but those like this one then tend to crystallise. 1 more of this film's cells was dropped for beginning to crystallise. r²SCAN relaxed the cells to zero pressure, though a cube keeps a shear stress of about 1 GPa, and aged them: it put a vacancy (neutral, and +2) or a proton at each O, or a hydride beside each metal atom, relaxed, undid that and relaxed again, and kept any form that was over 0.04 eV lower with no O–O or metal–metal bond. A wider search can still find lower ones. A sputtered or ALD film isn't made so, and its structure may differ.", "known_errors": "Against PySCF's r²SCAN with all electrons in 11 small molecules, the gradients at In, Ga and Zn were on average 10 to 12% too small with the usual potentials, and 2 to 4% with semicore ones, which free the next s and p shells. With either they were about 4% too small at O, and 3% too large at H. In four cells of amorphous InGaZnO₄, semicore potentials raised In's by 10%, Ga's by 9% and Zn's by 4%. No value here is corrected for that. In five defects' cells with the usual potentials, a cutoff of 600 eV or four k-points moved an element's in r²SCAN by under 1% on average. No larger cell was tried, and no second code has repeated a film.", "lab_check": "Against seven measured couplings of Zn, Ga and O in crystalline oxides and hydroxides, r²SCAN's median miss was 20%, which misses our bar of 15%, LAK's 20% and HSE06's 18%. r²SCAN's were 20 to 26% too small at three Ga, 43% at the one Zn, and up to 17% too large at three O. With semicore potentials, which we tried afterwards, its median miss was 18%. We found none at In or H, or in a film.", "series": "Quadrupole couplings: added H atoms in amorphous In–Ga–Zn oxide (In:Ga:Zn = 10:1:1)", "cell": {"name": "cell 5, site 167, from a search of the whole cell", "atoms_with_no_defect": "In60 Ga6 Zn6 O105", "side_Å": 13.35, "film's_density_g/cm³": 6.57}, "charge": "−1", "hydrogen_is": "a hydroxyl", "atoms_within_4_Å_of_the_defect_or_described_below,_by_their_numbers_in_this_cell,_xyz_in_Å": "H 177: 0.00 0.00 0.00; O 117: 0.00 -0.38 0.94; O 108: 0.01 0.72 -1.36; In 6: 1.58 2.03 -0.42; In 59: -1.76 -0.45 -1.91; In 7: 1.70 -1.50 1.40; In 9: -0.21 1.18 2.48; O 113: -2.67 -1.13 0.09; O 167: 2.93 0.45 -0.57; O 88: -1.67 2.24 1.16; O 121: 1.33 2.29 1.60; In 47: -1.66 -1.93 1.82; O 173: 2.09 -2.28 -0.61; O 147: -2.03 -0.12 2.75; In 42: -3.19 0.76 1.07; O 128: -0.67 -2.34 -2.49; Zn 67: 0.29 1.25 -3.25; O 169: 0.17 -2.94 1.96; In 32: 2.72 -0.86 -2.15; O 123: 1.02 -0.02 3.74; O 139: 0.54 3.84 -0.88; In 49: 0.84 -3.52 -1.70", "about_this_form": ["Unlike most, this form came from a search of the whole cell, and its H lies within 3.5 Å of the site.", "In r²SCAN this form's highest filled level lies over the conduction edge or within 0.3 eV of it, so in a larger cell the band may take its electrons.", "Its H is bonded as at charge +1, and metals nearby trap the two further electrons. Except in Ga-rich films with no In, such forms nearly always lie over their site's form at +1 in HSE06, even with the Fermi level at the conduction edge."], "nuclei": [{"nucleus": "²H of atom 177", "is": "a hydroxyl's H", "neighbours_(and_how_many_O_each_metal_has)": "nearest O at 1.017 and 1.53 Å; its O has In at 2.08 Å (3 O), In at 2.21 Å (6 O), In at 2.43 Å (5 O)", "C_Q_MHz": {"r²SCAN": 0.155, "LAK": 0.151, "HSE06": 0.155}, "η": {"r²SCAN": 0.07, "LAK": 0.08, "HSE06": 0.07}}, {"nucleus": "¹⁷O of atom 117", "is": "a hydroxyl's O", "neighbours_(and_how_many_O_each_metal_has)": "In at 2.08 Å (3 O), In at 2.21 Å (6 O), In at 2.43 Å (5 O); H at 1.017 Å", "from_the_defect_Å": 1.02, "in_the_perfect_film": "In at 1.97 Å (5 O), In at 2.10 Å (6 O), In at 2.20 Å (5 O)", "moved_from_there_Å": 0.24, "in_the_perfect_film_in_r²SCAN": {"C_Q_MHz": 3.73, "η": 0.64}, "C_Q_MHz": {"r²SCAN": -3.96, "LAK": -4.21, "HSE06": -3.98}, "η": {"r²SCAN": 0.38, "LAK": 0.33, "HSE06": 0.4}}, {"nucleus": "¹¹⁵In of atom 7", "is": "a metal with a share of the trapped electrons", "neighbours": "O at 2.08, 2.17 and 2.19 Å; nearest metal In at 2.93 Å", "from_the_defect_Å": 2.66, "in_the_perfect_film": "O at 1.97, 2.08, 2.09, 2.24 and 2.37 Å; nearest metal In at 3.15 Å", "moved_from_there_Å": 0.4, "s_electrons_gained_in_r²SCAN": 0.17, "in_the_perfect_film_in_r²SCAN": {"C_Q_MHz": -374, "η": 0.46}, "C_Q_MHz": {"r²SCAN": -356, "LAK": -375, "HSE06": -380}, "η": {"r²SCAN": 0.15, "LAK": 0.15, "HSE06": 0.14}}], "other_atoms_within_4_Å": {"columns": "the atom (and its neighbours), its distance from the defect in Å, C_Q in MHz in the perfect film in r²SCAN, the same here in r²SCAN, LAK and HSE06, and η here in r²SCAN", "rows": ["O 108 (In2Zn) 1.54 -5.97 4.98 4.61 5.25 0.95", "In 6 (5 O) 2.61 159 -194 -194 -206 0.67", "In 59 (6 O) 2.63 -136 119 118 126 0.97", "In 9 (6 O) 2.76 -101 -104 -102 -109 0.88", "O 113 (In4) 2.90 2.81 2.60 2.45 2.73 0.60", "O 167 (In2Zn, was In3Zn) 3.02 2.44 5.34 4.94 5.59 0.03", "O 88 (In4) 3.02 -1.91 1.79 1.67 1.90 0.94", "O 121 (In3) 3.09 4.64 4.81 4.40 5.10 0.03", "In 47 (5 O) 3.13 258 -232 -227 -246 0.70", "O 173 (In4) 3.15 -2.26 3.15 2.90 3.30 0.83", "O 147 (In4) 3.42 -2.28 -2.08 -1.89 -2.22 0.61", "In 42 (5 O) 3.45 241 247 243 261 0.81", "O 128 (In4) 3.48 1.99 1.67 1.57 1.77 0.46", "Zn 67 (4 O, was 5 O) 3.49 -18.7 -23.6 -24.0 -24.7 0.43", "O 169 (In2Ga) 3.54 -2.93 3.43 3.06 3.67 0.88", "In 32 (5 O) 3.57 237 202 199 211 0.84", "O 123 (In3) 3.88 5.02 4.71 4.31 5.04 0.15", "O 139 (In3) 3.97 5.12 5.26 4.81 5.57 0.67", "In 49 (5 O) 4.00 267 263 259 277 0.38"]}, "run_times": ["r²SCAN ground state, with core levels and field gradients, in VASP, 2 runs (177 to 178 atoms): 705 to 831 s each on 16 vCPUs (AMD EPYC).", "LAK ground state, with core levels and field gradients, in VASP (178 atoms): 740 s on 16 vCPUs (Intel Xeon).", "HSE06 ground state, with core levels and field gradients, in VASP (178 atoms): 3,366 s on 16 vCPUs (Intel Xeon)."]}